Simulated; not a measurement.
{"formula": "Ag2Al2GeO6", "space_group": "C2/m", "property": "refractive index and optical absorption", "method": {"name": "r²SCAN by independent particles, moved to HSE06's gap, without excitons, local fields, phonons or spin–orbit coupling", "program": "dft", "known_error": "In our tests on 54 crystals with direct gaps over 1.2 eV, it missed the refractive index measured below the gap by 3% on average, while Abbe numbers were about a quarter too high, and absorption near the edge was often only half the measured."}, "notes": ["The onsets share the error of HSE06's gap. In our tests on 80 compounds of Cu or Ag, HSE06 missed the measured gap by 0.35 eV on average, and was usually too narrow.", "The remaining notes are on the crystal's structure and ground state.", "r²SCAN puts Cu's and Ag's filled d levels too high, so such a compound's gap is typically 0.8 to 1.5 eV too narrow, and can close."], "caution": "The crystal's structure or ground state is in some doubt; see the notes after the results.", "values": {"refractive_index_at_long_wavelengths": 1.92, "electronic_permittivity": 3.69, "refractive_index_at_589_nm": 1.96, "refractive_index_at_589_nm_by_polarisation": {"perpendicular to the ab plane": 1.96, "along b": 1.96, "along a": 1.97}, "birefringence_at_long_wavelengths": 0.01, "birefringence_at_589_nm": 0.01, "abbe_number": 32, "onset_of_direct_absorption_at_1_per_μm_eV": 4.75, "onset_above_band_gap_eV": 1.75, "onset_of_direct_absorption_at_10_per_μm_eV": 5.43, "direct_absorption_at_589_nm_per_μm": 0, "efficiency_of_an_ideal_solar_cell_0.5_μm_thick_by_direct_absorption_percent": 0.1}, "structure": {"cell": {"a": 4.938, "b": 8.585, "c": 7.093, "beta": 119.51}, "sites": [["Ag", "4g", 0, 0.3329, 0], ["Al", "4h", 0, 0.3378, 0.5], ["Ge", "2c", 0, 0, 0.5], ["O", "4i", 0.2179, 0, 0.3482], ["O", "8j", 0.2762, 0.1683, 0.6581]], "relaxed_in": "r²SCAN", "starting_structure": "a calculated one from the Alexandria database"}, "ground_state": {"method": "r²SCAN", "program": "dft", "energy_above_hull_meV_per_atom": 50, "magnetic_order": "none"}, "notes_on_the_results": {"notes": ["Every transition is moved up by 1.05 eV, which makes the least direct gap 3.07 eV, as in HSE06. The band gap in HSE06 is 3.00 eV, and without phonons nothing is absorbed between the two.", "The transition across r²SCAN's least direct gap, at Γ, is forbidden or nearly so: its Kane energy 2|p|²/m is under 0.01 eV. The first transition at that point whose mean Kane energy is 1 eV or more lies 1.98 eV higher.", "Direct absorption that is under 1 per μm, but can still matter in a thick piece, begins at the least direct gap of 3.07 eV.", "Some polarisation reaches 1 per μm at 4.71 eV, and at 4.93 eV all of them do, a spread of 0.21 eV. The first polarisation lies at 60° from a and the last at 15° from a, 75° apart.", "Up to 10 eV, the mean ε₂, smoothed by 0.1 eV, has a peak of 4.8 at 6.0 eV.", "Sunlight (AM1.5G) offers 1.8 mA/cm² above the band gap of 3.00 eV, of which a film 500 nm thick on a mirror, with no reflection at its front, absorbs 0.0 by direct transitions. With only the radiative loss of a perfect absorber with that gap, a film's efficiency would be 0.1%.", "The remaining notes are on the crystal's structure and ground state.", "The crystal's relaxation moved far from the starting structure."]}, "run_times": {"this_property": ["HSE06 single point with band energies (11 atoms, 80 k-points, bands at 2 k-points): 15 s on 16 vCPUs (AMD EPYC).", "r²SCAN single point with independent-particle optics (11 atoms, 120 k-points, 60-point k-mesh for the optics, 78 bands, k·p interpolation between the k-points): 31 s on 4 vCPUs (AMD EPYC).", "r²SCAN single point with independent-particle optics (11 atoms, 120 k-points, 1 k-point for the optics, 16 empty bands): 13 s on 4 vCPUs (AMD EPYC).", "Together these used 6.9 vCPU-minutes."]}}